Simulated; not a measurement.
{"formula": "C6H10N4", "space_group": "P2_1/c", "property": "effective masses", "method": {"name": "r²SCAN+rVV10 without spin–orbit coupling or phonons, as the bare bands' conductivity masses, averaged over each edge's carriers at 300 K", "program": "The DFT code and BoltzTraP2 26.3.1", "known_error": "We have no test on crystals of molecules, whose masses depend strongly on the functional, and whose real carriers often hop as small polarons."}, "notes": ["A carrier's mass is the harmonic mean over directions.", "The distance to the next band is the least at one k-point, among the states within 0.1 eV of the edge.", "Values are capped at 50 mₑ. A heavier mass is only rough, and the interpolation's noise can make it far too light.", "Coordinates of k are in the reciprocal axes of the conventional cell.", "The remaining notes are on the crystal's structure and ground state.", "In a crystal of molecules, the gap in r²SCAN+rVV10 was typically 35 to 45% narrower than by G₀W₀ in our tests."], "structure": {"cell": {"a": 7.693, "b": 5.4, "c": 7.355, "beta": 101.14}, "sites": [["C", "4e", 0.0021, 0.2166, 0.0988], ["C", "4e", 0.1599, 0.6192, 0.4891], ["C", "4e", 0.1621, 0.1013, 0.0901], ["H", "4e", 0.0039, 0.1126, 0.6767], ["H", "4e", 0.3046, 0.5998, 0.908], ["H", "4e", 0.3123, 0.1299, 0.7349], ["H", "4e", 0.408, 0.7479, 0.5926], ["H", "4e", 0.4259, 0.1809, 0.1218], ["N", "4e", 0.3218, 0.7307, 0.4697], ["N", "4e", 0.3239, 0.1934, 0.1915]], "relaxed_in": "r²SCAN+rVV10", "starting_structure": "a measured one from the Crystallography Open Database"}, "values": {"electron_mass_mₑ": 2.2, "electron_masses_by_direction_mₑ": {"along b": 0.9, "along c": 3.9, "normal to the bc plane": "over 50"}, "electron_density_of_states_mass_mₑ": 6.2, "effective_density_of_conduction_states_at_300_K_per_cm3": 3.9e+20, "conduction_bottom_at": "near k = (0.5, 0.42, 0)", "distance_to_the_next_conduction_band_eV": 0.0, "hole_mass_mₑ": 2.3, "hole_masses_by_direction_mₑ": {"normal to the bc plane": 1.2, "along b": 3.0, "along c": 8.5}, "hole_density_of_states_mass_mₑ": 2.9, "effective_density_of_valence_states_at_300_K_per_cm3": 1.3e+20, "valence_top_at": "zone-boundary point k = (0.5, 0, 0)", "distance_to_the_next_valence_band_eV": 0.01}, "ground_state": {"method": "r²SCAN+rVV10", "program": "dft", "energy_above_hull_meV_per_atom": 104, "magnetic_order": "none"}, "notes_on_the_results": {"notes": ["Electrons, whose edge lies at a point near k = (0.5, 0.42, 0): 0.90 mₑ along b, 3.93 along c and 52 normal to the bc plane, with a harmonic mean of 2.18. Their density-of-states mass, with all bands and valleys, is 6.19 mₑ. At the edge's own wavevector, the next band lies 0.16 eV higher. Among the states within 0.1 eV of the edge, that vertical distance falls to zero.", "The interpolation failed our checks on a uniform k-mesh of 168 points, so these masses are from one of 480, with any finer points near the band edges."]}, "run_times": {"this_property": ["r²SCAN+rVV10 single point with band energies, 14 runs (40 atoms, 36 k-points): from 3 s (bands at 1 k-point) to 45 s (bands at 733 k-points) on 16 vCPUs, summing to 4.4 min.", "BoltzTraP2, band interpolation and Boltzmann transport (40 atoms, 4 bands, 801 irreducible k-points): 24 s on 4 vCPUs (Intel Xeon).", "BoltzTraP2, band interpolation and Boltzmann transport (40 atoms, 4 bands, 2,337 irreducible k-points): 2.1 min on 32 vCPUs (Intel Xeon).", "Together these used 2.3 vCPU-hours."]}}